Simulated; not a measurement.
{"formula": "Co4Ga3Ge", "space_group": "P4/mmm", "property": "relaxed structure and formation energy", "method": {"name": "r²SCAN", "program": "dft", "known_error": "On magnetic metals in our tests, it missed measured formation enthalpies by 0.08 eV per atom and volumes by 2% on average. Its competing phases and elements may have used one too. Put on one zero, their energies agreed within 0.13 meV per atom in nine of ten, but about one magnetic run in fifty ended in another state."}, "notes": ["A learned potential took the relaxation's first steps, and DFT finished it. No distortion of lower symmetry was looked for, except any that an order of spins or orbitals brings, so the crystal may be unstable against one.", "The hull is built from a list of measured and predicted phases of these elements, in the same method. Most of those were relaxed by a learned potential and then loosely by DFT, which in a few left the potential's cell as it was.", "In our tests the cohesive energies of 22 transition metals missed by 0.4 eV per atom on average, and a compound carries its elements' errors in proportion.", "The states at the Fermi level are averaged over about 0.1 eV.", "A label such as Co1 counts that element's sites, in the structure's order.", "The formation energy is relative to ferromagnetic fcc Co (lower in r²SCAN than its usual form), α-Ga and diamond Ge.", "r²SCAN puts the magnetic metals Cr, Fe and Co too low in energy beside many of their compounds, so one that has been made can seem unstable, most of all where that element is among its competing phases. In our tests, the formation energies of CoSb, Co₂P, Zr₂Co, HfCo₂, FeGe, FeSi and Cr₃Si lay about 0.1 to 0.2 eV per atom above measured ones, but those of Pt's alloys with Cr or Fe (CrPt₃, FePt, FePt₃ and Fe₃Pt) lay about as far below.", "r²SCAN can give a metal moments that are too large, or that the real one lacks, and can choose the wrong order."], "caution": "Some of these results are doubtful; see the notes after them.", "structure": {"cell": {"a": 2.87, "c": 11.392}, "sites": [["Co", "2g", 0, 0, 0.1241], ["Co", "2g", 0, 0, 0.3782], ["Ga", "1c", 0.5, 0.5, 0], ["Ga", "2h", 0.5, 0.5, 0.2476], ["Ge", "1d", 0.5, 0.5, 0.5]], "relaxed_in": "r²SCAN", "before_relaxation": {"source": "a calculated one from the Alexandria database", "space_group": "P4/mmm", "cell": {"a": 2.887, "c": 11.618}, "sites": [["Co", "2g", 0, 0, 0.1245], ["Co", "2g", 0, 0, 0.3784], ["Ga", "1c", 0.5, 0.5, 0], ["Ga", "2h", 0.5, 0.5, 0.2483], ["Ge", "1d", 0.5, 0.5, 0.5]]}}, "values": {"formation_energy_eV_per_atom": -0.116, "energy_above_hull_meV_per_atom": 52, "cohesive_energy_eV_per_atom": 4.03, "band_gap_eV": 0.0, "states_at_fermi_level_per_eV_per_atom": 0.34, "unenhanced_sommerfeld_coefficient_mJ_per_K2_per_mol_of_atoms": 0.81, "density_g_per_cm3": 9.16, "volume_Å3_per_atom": 11.73, "magnetic_order": "ferrimagnetic", "kind_of_order_is_decided_in_this_method": false, "net_moment_μB_per_formula_unit": 1.6, "dimensions_of_bonding": 3, "is_polar": false, "nearest_neighbours_Å": {"Co–Ge": 2.46, "Co–Ga": 2.47}, "neighbours": {"Co1": "8 Ga at 2.47 Å and 6 Co (1 at 2.83, 4 at 2.87 and 1 at 2.89 Å)", "Co2": "4 Ge at 2.46 Å, 4 Ga at 2.52 Å and 6 Co (1 at 2.78, 4 at 2.87 and 1 at 2.89 Å)", "Ga1": "8 Co at 2.47 Å and 6 Ga (2 at 2.82 and 4 at 2.87 Å)", "Ga2": "8 Co (4 at 2.47 and 4 at 2.52 Å), 5 Ga (1 at 2.82 and 4 at 2.87 Å) and 1 Ge at 2.88 Å", "Ge": "8 Co at 2.46 Å, 4 Ge at 2.87 Å and 2 Ga at 2.88 Å"}, "lowest_mixture_of_other_formulas": [{"formula": "CoGa", "space_group": "Pm-3m", "share_of_atoms": 0.75, "formation_energy_eV_per_atom": -0.189, "structure_is_from": "the Materials Project"}, {"formula": "CoGe", "space_group": "Pnma", "share_of_atoms": 0.25, "formation_energy_eV_per_atom": -0.104, "structure_is_by_analogy": true}], "energy_above_that_mixture_meV_per_atom": 52}, "notes_on_the_results": {"notes": ["Another structure of this formula, one from the Materials Project in space group R3, lies 1 meV per atom below the crystal, which counts as a tie, and its volume is about 4% larger.", "The magnetic order is undecided, since the lowest states are too close to rank with confidence.", "In its magnetic order, a distortion shifts atoms by up to 0.01 Å, which is averaged out in the structure that is given."]}, "run_times": {"relaxation_and_ground_state": ["The learned potential PET-OMat, first guess at the structure, which DFT may not use (8 atoms): 7 s on 4 vCPUs (AMD EPYC).", "r²SCAN single point, 24 runs: from 9 s (8 atoms, 98 k-points, spin-polarised) to 47 s (8 atoms, 1,152 k-points, spin-polarised) on 4 vCPUs (AMD EPYC), summing to 8.4 min.", "r²SCAN single point, 11 runs (spin-polarised): from 7 s (16 atoms, 256 k-points, light settings) to 32 s (32 atoms, 128 k-points, light settings) on 16 vCPUs, summing to 2.8 min.", "r²SCAN relaxation, 8 runs (spin-polarised): from 11 s (8 atoms, 392 k-points, 5 steps) to 38 s (16 atoms, 200 k-points, 6 steps) on 16 vCPUs, summing to 2.4 min.", "r²SCAN single point, 3 runs (16 atoms, 256 k-points, spin-polarised, light settings): 45 s to 3.9 min each on 4 vCPUs (AMD EPYC), summing to 7.0 min.", "r²SCAN single point with band energies (8 atoms, 1,152 k-points, bands at 207 k-points, spin-polarised): 22 s on 16 vCPUs (AMD EPYC).", "Together these used 2.5 vCPU-hours."]}}